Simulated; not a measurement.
{"formula": "CaTi2S4", "space_group": "C2/m", "property": "plasma frequency and Fermi velocity", "method": {"name": "r²SCAN", "program": "The DFT code and BoltzTraP2 26.3.1", "known_error": "In our tests on 28 metals, its plasma frequencies missed the measured ones by 13% in the median and were mostly too high, most of all in the magnets Fe and FeSn, at 1.7 and 2.6 times the measured."}, "notes": ["BoltzTraP2 interpolated the bands from 1074 irreducible k-points. The sums over the Fermi surface are at 300 K, without spin–orbit coupling. The plasma frequency is Drude's, unscreened. All electrons are taken to have one mean free path λ, which isn't calculated. Correlations that make electrons heavier are left out.", "These are the figures of the magnetic order that is given, and can change much with that order.", "The remaining notes are on the crystal's structure and ground state.", "Without a U, r²SCAN can turn an insulating sulfide or selenide with moments into a metal, as r²SCAN did GaV₄S₈ in our tests, though most such metals had no gap in HSE06 either.", "r²SCAN can give a metal moments that are too large, or that the real one lacks, and can choose the wrong order."], "caution": "Some of these results are doubtful; see the notes after them.", "values": {"plasma_frequency_eV": 0.86, "rms_fermi_velocity_1e5_m_per_s": 1.69, "resistivity_times_mean_free_path_1e-16_ohm_m2": 122, "lowest_plasma_frequency_eV": 0.7, "highest_plasma_frequency_eV": 0.98, "resistivity_times_mean_free_path_along_best_axis_1e-16_ohm_m2": 101, "resistivity_times_mean_free_path_along_worst_axis_1e-16_ohm_m2": 195, "spin_polarisation_of_current_percent": 100}, "structure": {"cell": {"a": 14.177, "b": 3.594, "c": 6.061, "beta": 111.67}, "sites": [["Ca", "2a", 0, 0, 0], ["Ti", "4i", 0.2578, 0, 0.2872], ["S", "4i", 0.1344, 0, 0.4808], ["S", "4i", 0.3487, 0, -0.0038]], "relaxed_in": "r²SCAN", "starting_structure": "a calculated one from the Materials Project"}, "ground_state": {"method": "r²SCAN", "program": "dft", "energy_above_hull_meV_per_atom": 56, "magnetic_order": "ferromagnetic", "kind_of_order_is_decided_in_this_method": false}, "notes_on_the_results": {"notes": ["The plasma frequency is 0.98 eV along b, 0.89 at 10° from the normal to the ab plane and 0.70 at 10° from a, with a root mean square of 0.86.", "The resistivity times λ is 101 × 10⁻¹⁶ Ω m² along b, 105 normal to the ab plane and 195 along a, with a harmonic mean of 122.", "The mean plasma frequency is 0.86 eV for the majority spin and 0.03 eV for the minority spin, which add in squares. In these sums the two spins have 0.20 and 0.00 states per eV and atom. With one relaxation time, the current's spin polarisation is 100%, in favour of the majority spin.", "In this method it has few carriers, whose number rests on a slight overlap of the bands, so these figures are only rough.", "The remaining notes are on the crystal's structure and ground state.", "The magnetic order is undecided, since the lowest states are too close to rank with confidence."]}, "run_times": {"this_property": ["r²SCAN single point with band energies, 5 runs (7 atoms, 768 k-points, spin-polarised): from 27 s (bands at 146 k-points) to 40 s (bands at 320 k-points) on 16 vCPUs (Intel Xeon), summing to 2.9 min.", "BoltzTraP2, band interpolation and Boltzmann transport, 3 runs (7 atoms, 6 bands): from 2 s (146 irreducible k-points) to 6 s (1,074 irreducible k-points) on 4 vCPUs (AMD EPYC), summing to 11 s.", "Together these used 47 vCPU-minutes."]}}